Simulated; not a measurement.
{"film": "amorphous In–Zn oxide (In:Zn = 1:3)", "defect": "one added H", "method": "Plane-wave PAW DFT in VASP 6.6.1, with the potentials In_d, Ga_d_GW, Zn, O and H, at 450 eV, in a periodic amorphous cell of about 72 metal atoms, made self-consistent at the one k-point (¼, ¼, ¼). Each run begins with a rough one in PBEsol, which in a charged cell gives a BRMIX warning, as it starts from neutral atoms. Every run is a single point at a structure that r²SCAN relaxed in our DFT code, in a cell that a learned potential had quenched. A defect's structure is a minimum from a search about one site. It needn't be the lowest there, nor its charge the stable one. The cell has one defect for about 100 O, and a uniform background cancels any charge. Its O are matched to the perfect film's by the least movement, which also names any vacant site, and a distance from the defect is from the nearest of that site and its H. The O K edge is the absorption of X-rays by one O's 1s electron, in the dipole approximation, as the mean of three polarisations. The cell is made self-consistent, without spin, with a whole 1s electron or half of one taken from that O and from the cell, in the meta-GGA r²SCAN or LAK. With that density held, the empty levels are found at four special k-points. A line's energy is its level, plus the cost in total energy of the whole hole in the same functional, plus one constant for each method, which puts crystalline ZnO's highest peak at 537.6 eV, the median of seven published spectra, which span 1.1 eV. Lines are Gaussians, 1 eV wide at half height, and there are no vibrations or excitations of a second electron. Everything is for 528 to 548 eV. The edge is where the cross-section first reaches 0.25 Mb, the mean energy is weighted by it, and a peak is a maximum that stands out by 3% of the highest. An initial-state shift is the depth of r²SCAN's 1s level with no hole, less the mean in the perfect cell. For that, the levels of the half of the atoms that lie furthest from the defect are aligned with the perfect cell's. The O is the hydroxyl's, or at a vacancy the one within 4 Å whose level the vacancy changes most, up or down. It's compared with the O at the same site of the perfect film. A film's spectrum would be the mean over all its O. The initial-state shifts aren't corrected for the charged defect's periodic images or background. In, Ga and Zn count as bonded to O within 2.65, 2.35 and 2.5 Å, and to H within 2.45, 2.2 and 2.25, and H to O within 1.3.", "film's_making": "The film is modelled by 7 cubic, periodic and stoichiometric cells of 153 atoms, with no surface and no hydrogen of their own. A learned potential cooled each from a melt, at 30 K/ps from 1,900 to 700 K, at no pressure. Most compositions were cooled more slowly, but those like this one then tend to crystallise. 3 more of this film's cells were dropped for beginning to crystallise. r²SCAN relaxed the cells to zero pressure, though a cube keeps a shear stress of about 1 GPa, and aged them: it put a vacancy (neutral, and +2) or a proton at each O, or a hydride beside each metal atom, relaxed, undid that and relaxed again, and kept any form that was over 0.04 eV lower with no O–O or metal–metal bond. A wider search can still find lower ones. A sputtered or ALD film isn't made so, and its structure may differ.", "known_errors": "At three sites in r²SCAN with a whole hole, a 3×3×3 mesh in place of the four k-points changed the cross-section by 1% on average, and moved the edge and peaks by at most 0.1 eV, though a faint peak can come or go. No larger cell was tried, and no second code has repeated a spectrum.", "lab_check": "Six measured peaks of crystalline β-Ga₂O₃, In₂O₃ and Mg(OH)₂ were compared with our nearest ones. On the scale that we had fixed beforehand, from the highest peaks of ZnO and MgO, r²SCAN's with a whole hole were 1.0 eV off on average, or 30% of the peaks' spacing, which misses our bar of 15%. That matched different peaks of MgO, so after seeing the spectra we set the scale here on ZnO alone. On it the miss is 0.5 eV (15%) with a whole hole in either functional, which is no fresh test. Half a hole does as well on the oxides, but gives no separate first peak in the hydroxide. The heights weren't checked, and we found no measured spectrum of a film like these or of a defect.", "series": "O K edges: added H atoms in amorphous In–Zn oxide (In:Zn = 1:3)", "cell": {"name": "cell 3, site 77", "atoms_with_no_defect": "In18 Zn54 O81", "side_Å": 12.39, "film's_density_g/cm³": 6.03}, "charge": "+1", "hydrogen_is": "a hydroxyl", "atoms_within_4_Å_of_the_defect_or_described_below,_by_their_numbers_in_this_cell,_xyz_in_Å": "H 153: 0.00 0.00 0.00; O 88: -0.23 -0.75 0.60; O 121: 0.31 1.35 -0.88; Zn 25: -0.06 0.00 -2.13; Zn 21: -2.14 -0.26 1.07; In 10: -0.19 2.33 1.11; In 13: 1.99 -0.63 1.74; Zn 58: 2.25 1.52 -0.40; O 83: 1.03 -1.79 -1.82; In 0: 0.19 -2.80 -0.19; O 72: 1.77 1.57 1.58; O 99: -1.62 1.25 2.25; O 116: 3.13 -0.23 -0.08; O 114: -3.15 -0.02 -0.61; O 73: -1.48 -1.17 -2.79; O 118: -1.62 3.13 -0.16; O 130: 1.93 -2.75 1.16; O 123: 0.70 -1.17 3.30; Zn 39: -2.61 -2.01 -1.52; Zn 53: 2.96 -1.41 -1.65; O 79: -0.92 -3.31 1.49; Zn 27: -3.09 2.00 -0.76; Zn 71: -0.67 0.31 3.73; Zn 38: -0.36 3.53 -1.65", "about_this_form": ["The film doesn't go back once this defect is undone, so its changes include a lasting rearrangement."], "O": "atom 88", "is": "a hydroxyl's O", "neighbours_(and_how_many_O_each_metal_has)": "Zn at 2.02 Å (4 O), In at 2.23 Å (6 O), In at 2.50 Å (6 O); H at 0.993 Å", "from_the_defect_Å": 0.99, "in_the_perfect_film": "Zn at 1.92 Å (4 O), Zn at 2.01 Å (4 O), Zn at 2.04 Å (4 O), In at 2.09 Å (6 O)", "moved_from_there_Å": 1.14, "initial-state_shift_in_r²SCAN_eV": 0.49, "of_which_the_change_from_the_perfect_film_eV": 1.02, "absorption_in_the_perfect_film": {"cross-section_in_Mb_at_every_0.5_eV_from_528_eV": {"r²SCAN, whole hole": "0.00 0.00 0.00 0.00 0.01 0.03 0.07 0.17 0.29 0.41 0.57 0.71 0.85 0.85 0.75 0.75 0.83 0.79 0.68 0.68 0.76 0.78 0.75 0.68 0.67 0.65 0.61 0.57 0.58 0.60 0.56 0.48 0.42 0.38 0.33 0.28 0.25 0.23 0.23 0.26 0.27", "r²SCAN, half a hole": "0.00 0.00 0.00 0.01 0.03 0.07 0.14 0.21 0.30 0.41 0.55 0.72 0.81 0.76 0.77 0.90 0.96 0.83 0.73 0.76 0.82 0.91 0.89 0.87 0.85 0.80 0.75 0.75 0.79 0.78 0.68 0.61 0.56 0.50 0.41 0.34 0.28 0.27 0.29 0.29 0.31", "LAK, whole hole": "0.00 0.00 0.00 0.00 0.01 0.03 0.08 0.18 0.29 0.42 0.57 0.71 0.83 0.82 0.73 0.75 0.81 0.75 0.63 0.64 0.71 0.73 0.72 0.65 0.65 0.64 0.60 0.56 0.56 0.57 0.54 0.47 0.41 0.37 0.33 0.28 0.25 0.23 0.23 0.25 0.27"}, "peaks_in_eV_(and_Mb)": {"r²SCAN, whole hole": "534.2 (0.87), 536.1 (0.83), 538.5 (0.78)", "r²SCAN, half a hole": "534.0 (0.81), 535.9 (0.96), 538.6 (0.92), 542.2 (0.80)", "LAK, whole hole": "534.2 (0.85), 536.0 (0.81), 538.6 (0.74)"}, "edge_eV": {"r²SCAN, whole hole": 531.85, "r²SCAN, half a hole": 531.74, "LAK, whole hole": 531.81}, "mean_energy_eV": {"r²SCAN, whole hole": 538.67, "r²SCAN, half a hole": 538.94, "LAK, whole hole": 538.65}}, "absorption_with_the_defect": {"cross-section_in_Mb_at_every_0.5_eV_from_528_eV": {"r²SCAN, whole hole": "0.00 0.00 0.00 0.00 0.00 0.00 0.00 0.01 0.04 0.11 0.27 0.47 0.65 0.76 0.78 0.74 0.71 0.79 0.95 0.97 0.87 0.87 0.97 1.05 1.09 0.94 0.68 0.52 0.47 0.49 0.52 0.52 0.45 0.39 0.37 0.34 0.32 0.32 0.32 0.34 0.34", "r²SCAN, half a hole": "0.00 0.00 0.00 0.00 0.00 0.00 0.01 0.03 0.08 0.17 0.30 0.47 0.64 0.74 0.70 0.59 0.58 0.70 0.83 0.89 0.90 0.91 0.90 0.96 1.12 1.20 1.01 0.81 0.73 0.78 0.79 0.71 0.60 0.53 0.49 0.45 0.41 0.39 0.40 0.40 0.42", "LAK, whole hole": "0.00 0.00 0.00 0.00 0.00 0.00 0.00 0.01 0.03 0.09 0.23 0.41 0.59 0.73 0.79 0.78 0.74 0.79 0.93 0.97 0.86 0.83 0.93 1.03 1.08 0.96 0.71 0.53 0.46 0.45 0.49 0.51 0.46 0.40 0.37 0.35 0.33 0.32 0.31 0.33 0.33"}, "peaks_in_eV_(and_Mb)": {"r²SCAN, whole hole": "534.9 (0.78), 537.3 (0.99), 539.9 (1.09), 543.2 (0.53)", "r²SCAN, half a hole": "534.6 (0.74), 540.4 (1.21), 542.8 (0.80)", "LAK, whole hole": "535.1 (0.80), 537.3 (0.98), 539.9 (1.08), 543.4 (0.51)"}, "edge_eV": {"r²SCAN, whole hole": 532.95, "r²SCAN, half a hole": 532.81, "LAK, whole hole": 533.06}, "mean_energy_eV": {"r²SCAN, whole hole": 539.38, "r²SCAN, half a hole": 539.9, "LAK, whole hole": 539.43}}, "change_from_the_perfect_film_eV": {"edge": {"r²SCAN, whole hole": 1.1, "r²SCAN, half a hole": 1.06, "LAK, whole hole": 1.26}, "mean energy": {"r²SCAN, whole hole": 0.71, "r²SCAN, half a hole": 0.96, "LAK, whole hole": 0.78}}, "run_times": ["r²SCAN ground state, with core levels and field gradients, in VASP, 2 runs (153 to 154 atoms): 362 to 1,027 s each on 16 vCPUs (AMD EPYC, Intel Xeon).", "r²SCAN single point with a core hole, and its absorption at that density, in VASP, 2 runs (153 to 154 atoms): 838 to 871 s each on 16 vCPUs (AMD EPYC).", "r²SCAN single point with half a core hole, and its absorption at that density, in VASP, 2 runs (153 to 154 atoms): 757 to 1,687 s each on 16 vCPUs (AMD EPYC).", "LAK single point with a core hole, and its absorption at that density, in VASP, 2 runs (153 to 154 atoms): 1,131 to 1,533 s each on 16 vCPUs (Intel Xeon).", "LAK ground state, with core levels and field gradients, in VASP, 2 runs (153 to 154 atoms): 437 to 555 s each on 16 vCPUs (Intel Xeon)."]}